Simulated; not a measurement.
{"formula": "BaSiF6", "space_group": "R-3m", "property": "point defect", "of": {"defect": "Cr on Si's site"}, "method": {"name": "DD-RSH-CAM supercell at one k-point, with the atoms held where r²SCAN left them after a search in PBEsol, and corrected for its size", "program": "VASP 6.6.1, with our DFT code for the band gap and the permittivities, and pydefect 0.10.1 for the correction", "known_error": "Only four levels of V to Ni in semiconductors were checked, which were 0.5 eV from measured ones on average and up to 1.2."}, "notes": ["Charges from +2 to −4 were calculated, in a supercell of 64 atoms whose images lie 9.5 Å apart. There, at one mean-value k-point, away from Γ, VASP relaxed 39 defect structures with PBEsol, and then, with r²SCAN, the best at each charge that the defect held. A relaxation stops, often at its first step in the second functional, once it is predicted to gain under 4 meV more in the first or 8 meV in the second, and that gain is counted. One that runs out of steps may have up to 50 meV left. The size correction (after Kumagai and Oba) uses a static permittivity of 7.1 to 7.4 by axis.", "Only the nearest neighbours are listed, so longer bonds may be left out.", "The remaining notes are on the crystal's structure and ground state.", "The gap of a halide in r²SCAN is typically 25 to 35% too narrow, by our tests."], "caution": "Some of these results are doubtful; see the notes after them.", "values": {"host_band_gap_eV": 14.46, "stable_charges": [2, 1, 0, -1, -2], "transition_levels": [{"charges": "+2/+1", "above_valence_band_eV": 1.19, "below_conduction_band_eV": 13.27}, {"charges": "+1/0", "above_valence_band_eV": 2.0, "below_conduction_band_eV": 12.46}, {"charges": "0/-1", "above_valence_band_eV": 5.29, "below_conduction_band_eV": 9.17}, {"charges": "-1/-2", "above_valence_band_eV": 11.31, "below_conduction_band_eV": 3.16}]}, "structure": {"cell": {"a": 7.199, "c": 6.981}, "sites": [["Ba", "3a", 0, 0, 0], ["Si", "3b", 0, 0, 0.5], ["F", "18h", 0.1099, 0.8901, 0.643]], "relaxed_in": "r²SCAN", "starting_structure": "a measured one from the Crystallography Open Database"}, "ground_state": {"method": "r²SCAN", "program": "our DFT code", "energy_above_hull_meV_per_atom": 0, "magnetic_order": "none"}, "notes_on_the_results": {"notes": ["VASP then ran DD-RSH-CAM on seven of the defect's structures and on the perfect cell, with the atoms held. Those are the states that were stable in r²SCAN or might become so, with any other spin that lay lowest in PBEsol but that neither of the two could hold, and the hybrid hasn't tested any other charge. The valence-band top is the perfect cell's highest level, moved by r²SCAN's step from its k-point to the true top, and the gap of 14.5 eV is DD-RSH-CAM's by our DFT code. DD-RSH-CAM's share of exact exchange falls from 100% at short range to 46% at long range, which is the inverse of the crystal's electronic permittivity, and is half way between at 0.3 Å.", "As the Fermi level rises through the gap, the defect's charge goes from +2 to +1, then 0, then −1, then −2. (+2/+1) lies 1.19 eV above the valence-band top and 13.27 eV below the conduction-band bottom. (+1/0) lies 2.00 eV above the valence-band top and 12.46 eV below the conduction-band bottom. (0/−1) lies 5.29 eV above the valence-band top and 9.17 eV below the conduction-band bottom. (−1/−2) lies 11.31 eV above the valence-band top and 3.16 eV below the conduction-band bottom.", "Counting from the valence-band top, the study from r²SCAN's energies, in HSE06's gap of 10.2 eV, has (+2/+1) at 0.22 eV; (+1/0) at 1.75 eV; (0/−1) at 3.94 eV; (−1/−2) at 8.87 eV. That puts (+2/+1) 9.94 eV, (+1/0) 8.41 eV, (0/−1) 6.23 eV and (−1/−2) 1.29 eV below HSE06's conduction-band bottom.", "At a charge of +2, with two unpaired electrons and 84% of the atoms' spin on one Cr and one F, it has 6 F at 1.76 Å, where Si had 6 F at 1.69 Å. At a charge of +1, with one unpaired electron and 91% of the atoms' spin on one Cr, it has 6 F at 1.76 Å, where Si had 6 F at 1.69 Å. At a charge of 0, with two unpaired electrons and 98% of the atoms' spin on one Cr, it has 6 F at 1.83 Å, where Si had 6 F at 1.69 Å. At a charge of −1, with three unpaired electrons and 98% of the atoms' spin on one Cr, it has 6 F at 1.91 Å, where Si had 6 F at 1.69 Å. At a charge of −2, with four unpaired electrons and 98% of the atoms' spin on one Cr, it has 6 F at 1.97 to 2.14 Å, where Si had 6 F at 1.69 Å.", "At a charge of +2, DD-RSH-CAM leaves a force of 8.3 eV/Å, net of any in the perfect cell, on an atom, so that state might gain up to some tenths of an eV by relaxing.", "At a charge of +2, 0, −2 and −4 at least one starting structure didn't settle, or rearranged the whole cell, and is left out. Where Cr has a partly filled d or f shell, its levels are less sure, since its structures and spins come from semilocal functionals, and a hybrid too can misplace such a shell.", "In the study in r²SCAN, the last hole at a charge of +2 is bound hardly more deeply, if at all, than one that traps itself in the perfect crystal, which gains 1.35 eV with its self-interaction avoided. So it may belong or pass to the host, and that charge may not be stable. In our tests on seven alkali halides, DD-RSH-CAM's gap was within 0.45 eV of the measured one in five, and 0.8 and 1.3 eV too wide in the two fluorides. So this gap may be too wide, and levels may lie nearer one edge or both than is given."]}, "run_times": {"this_property": ["Our DFT code, r²SCAN DFPT permittivity and Born charges with their ground state (8 atoms, 100 k-points, further k-points of its own for the field's response): 15 s on 4 vCPUs (AMD EPYC).", "Our DFT code, RPA@r²SCAN dielectric matrix at one q-point with its ground state (8 atoms, 2×2×2 k-mesh, 938 empty bands, 150 eV screening cutoff): 6 s on 16 vCPUs (AMD EPYC).", "Our DFT code, DD-RSH-CAM single point (8 atoms, 54 k-points): 14 s on 16 vCPUs (AMD EPYC).", "Our DFT code, r²SCAN single point (8 atoms, 100 k-points): 5 s on 4 vCPUs (AMD EPYC).", "Our DFT code, HSE06 single point (8 atoms, 54 k-points): 10 s on 16 vCPUs (AMD EPYC).", "Our DFT code, r²SCAN single point with band energies (8 atoms, 160 k-points, bands at 4 k-points): 6 s on 4 vCPUs (AMD EPYC).", "Our DFT code, r²SCAN DFPT Γ-point phonons, permittivity and Born charges with their ground state (8 atoms, 100 k-points, further k-points of its own for the field's response): 11 s on 16 vCPUs (AMD EPYC).", "pydefect, finite-size charge corrections, 43 runs: 2 to 3 s each on 4 vCPUs (AMD EPYC), summing to 1.9 min.", "Its runs, timed or not, include those on the perfect crystal, and the semilocal search for the defect's structures."]}}